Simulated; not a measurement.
{"formula": "ScNi9Sb2", "space_group": "P4/mmm", "property": "Mössbauer parameters", "of": {"nucleus": "121Sb"}, "method": {"name": "r²SCAN", "program": "dft", "known_error": "In our tests its isomer shifts missed 16 measured ones by 0.5 mm/s on average, and its quadrupole couplings missed 83 measured ones of various elements, three of them Sb's, by 10% in the median."}, "notes": ["The parameters are for atoms at rest. Velocities are for the γ ray of 37.13 keV. The coupling is eQVzz, for the ground level's tabulated quadrupole moment Q of −543 mb (Stone, IAEA, INDC(NDS)-0833, 2021).", "The isomer shift is against InSb, from the density at the nucleus by a straight line that is fitted to the measured shifts of 16 sites. In our tests that line put InSb itself at +0.47 mm/s, and not at zero. How well it ranks similar crystals hasn't been tested.", "Spin–orbit coupling is left out, which can move the gradients at and beside Sb. In our tests it moved some heavy elements' by next to nothing, and Bi's in Bi₂Se₃ by over half."], "values": {"sites": {"Sb": {"isomer_shift_mm_per_s": 2.97, "quadrupole_coupling_mm_per_s": -0.62, "Vzz_1e21_V_per_m2": 1.42, "asymmetry": 0, "Vzz_axis": "along c"}}}, "structure": {"cell": {"a": 3.693, "c": 10.985}, "sites": [["Sc", "1a", 0, 0, 0], ["Ni", "1c", 0.5, 0.5, 0], ["Ni", "2e", 0, 0.5, 0.5], ["Ni", "2h", 0.5, 0.5, 0.3369], ["Ni", "4i", 0, 0.5, 0.1678], ["Sb", "2g", 0, 0, 0.3303]], "relaxed_in": "r²SCAN", "starting_structure": "a calculated one from the Alexandria database"}, "ground_state": {"method": "r²SCAN", "program": "dft", "energy_above_hull_meV_per_atom": 92, "magnetic_order": "none"}, "notes_on_the_results": {"notes": ["By Löwdin's projections, Sb's valence shell holds 1.61 s and 3.61 p electrons, of which the p orbital along the axis of Vzz holds 1.19 electrons, and the two across it 1.21 each on average. These counts move charge from anions to cations, so they compare only between sites with like neighbours, and to about 0.03 electron. In our tests an imbalance of under 0.2 electron followed the gradient poorly. In a few test crystals an s electron was worth about −19 mm/s of shift, and a p electron +1."]}, "run_times": {"this_property": ["r²SCAN single point with electric field gradients (12 atoms, 1,152 k-points): 25 s on 16 vCPUs (AMD EPYC).", "r²SCAN single point with electric field gradients (12 atoms, 588 k-points): 24 s on 4 vCPUs (AMD EPYC).", "r²SCAN single point (12 atoms, 588 k-points): 31 s on 4 vCPUs (AMD EPYC).", "Together these used 10 vCPU-minutes."]}}